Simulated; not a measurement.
{"formula": "Zn2(SeO3)Cl2", "space_group": "P2_1/c", "property": "refractive index and optical absorption", "method": {"name": "r²SCAN+rVV10 by independent particles, moved to HSE06's gap, without excitons, local fields, phonons or spin–orbit coupling", "program": "dft", "known_error": "In our tests on 54 crystals with direct gaps over 1.2 eV, it missed the refractive index measured below the gap by 3% on average, while Abbe numbers were about a quarter too high, and absorption near the edge was often only half the measured."}, "notes": ["Local fields would lower the index and the absorption most for light polarised perpendicular to its layers. In our tests on four layered semiconductors, that index less the one within the layers was 0.2 to 0.6 too high, so a large birefringence may be half the real one, and a small one many times too small or of the wrong sign.", "Coordinates of k are in the reciprocal axes of the conventional cell.", "The remaining notes are on the crystal's structure and ground state.", "The gap in r²SCAN+rVV10 is typically 20 to 30% too narrow, by our tests."], "values": {"refractive_index_at_long_wavelengths": 1.78, "electronic_permittivity": 3.19, "refractive_index_at_589_nm": 1.81, "refractive_index_at_589_nm_by_polarisation": {"at 44° from c": 1.77, "at 34° from a": 1.82, "along b": 1.85}, "birefringence_at_long_wavelengths": 0.069, "birefringence_at_589_nm": 0.073, "abbe_number": 39, "onset_of_direct_absorption_at_1_per_μm_eV": 5.84, "onset_above_band_gap_eV": 0.17, "onset_of_direct_absorption_at_10_per_μm_eV": 6.01, "direct_absorption_at_589_nm_per_μm": 0, "efficiency_of_an_ideal_solar_cell_0.5_μm_thick_by_direct_absorption_percent": 0.0}, "measured": ["Measured on Zn2(SeO3)Cl2 (sophiite, Pccn): refractive index 1.75 (at 589 nm, greatest principal value).", "Measured on Zn2(SeO3)Cl2 (sophiite, Pccn): refractive index 1.726 (at 589 nm, middle principal value).", "Measured on Zn2(SeO3)Cl2 (sophiite, Pccn): refractive index 1.709 (at 589 nm, least principal value)."], "structure": {"cell": {"a": 7.581, "b": 10.216, "c": 7.603, "beta": 99.63}, "sites": [["Zn", "4e", 0.0872, 0.2213, 0.127], ["Zn", "4e", 0.2309, 0.5129, 0.8929], ["Se", "4e", 0.19, 0.0323, 0.8148], ["Cl", "4e", 0.2259, 0.7223, 0.9663], ["Cl", "4e", 0.4044, 0.0991, 0.2394], ["O", "4e", 0.0143, 0.0459, 0.2203], ["O", "4e", 0.1249, 0.1831, 0.8786], ["O", "4e", 0.1971, 0.0899, 0.6044]], "relaxed_in": "r²SCAN+rVV10", "starting_structure": "a measured one from the Crystallography Open Database"}, "ground_state": {"method": "r²SCAN+rVV10", "program": "dft", "energy_above_hull_meV_per_atom": 1, "magnetic_order": "none"}, "notes_on_the_results": {"notes": ["Every transition is moved up by 1.08 eV, which makes the least direct gap 5.68 eV, as in HSE06. That is also its band gap, to within 0.02 eV.", "The transition across r²SCAN+rVV10's least direct gap, at the zone-boundary point k = (0.5, 0, 0), is weak: its Kane energy 2|p|²/m is 0.03 eV, as a mean over polarisations. The first transition at that point whose mean Kane energy is 1 eV or more lies 0.44 eV higher.", "Some polarisation reaches 1 per μm at 5.81 eV, and at 5.92 eV all of them do, a spread of 0.12 eV. The first polarisation lies at 33° from c and the last along b, 90° apart.", "Up to 13 eV, the mean ε₂, smoothed by 0.1 eV, has peaks of 3.3 at 6.8 eV, 3.1 at 8.7 eV and 4.1 at 12.5 eV.", "The onsets share the error of HSE06's gap. In our tests on crystals other than halides to which it gave 4 to 6 eV, HSE06 missed 14 measured band gaps by 0.4 eV on average, nearly always too narrow, and 28 edges of absorption by as much, either way."]}, "run_times": {"this_property": ["HSE06 single point with band energies (32 atoms, 8 k-points, bands at 5 k-points): 36 s on 16 vCPUs (AMD EPYC).", "r²SCAN+rVV10 single point with independent-particle optics (32 atoms, 36 k-points, 18-point k-mesh for the optics, 259 bands, k·p interpolation between the k-points): 53 s on 16 vCPUs (AMD EPYC).", "r²SCAN+rVV10 single point with independent-particle optics (32 atoms, 36 k-points, 1 k-point for the optics, 69 empty bands): 35 s on 16 vCPUs (AMD EPYC).", "Together these used 33 vCPU-minutes."]}}